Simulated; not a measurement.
{"property": "how strain changes a hop's barrier", "host": "diamond", "formula": "C", "defect": "an interstitial Al", "symbol": "Al_i", "method": "Plane-wave PAW DFT, in a supercell of 256 sites with one k-point away from Γ, Gaussian smearing of 0.01 eV and no symmetry, at 0 K and without vibrations, dispersion or spin–orbit coupling. The starts are the lowest form and the highest saddle of the lowest path for long-range travel that a search with elastic bands had found in r²SCAN, without strain and with an older build. r²SCAN relaxed the atoms to 0.005 eV/Å without strain, and to 0.01 at each strain of the series. The saddle, to twice those forces, came from a minimum-mode search that tested its curvature and order once but not its ends, and was mostly followed by relaxations across that mode and our own Newton steps along it. HSE06 and PBEsol each moved the atoms again, without strain. Each method has its own lattice and elastic constants, and its cutoff's middle is 450 eV in r²SCAN, 390 eV in HSE06 and 390 eV in PBEsol. Each relaxed cell was searched for lower electronic states. A strained one starts from the unstrained structure and magnetic order, so another form may come lower under strain. Dipoles come from the stress less the perfect supercell's, averaged over the defect's own symmetry. Charged formation energies have Kumagai and Oba's correction, with r²SCAN's static permittivity and its slope in the strain. Their dipoles take the band edge's own slope, in place of the program's estimated offset. A barrier is a plain difference of energies.", "known_error": "This kind missed its check against measurements. The main methods missed five measured migration volumes, all small, by 93% of their mean size on average. Only one was in a host with a gap, germanium, where r²SCAN has the right sign but over twice the size. No saddle's anisotropy was checked. A migration volume can depend on the supercell's size, mostly in oxides and Ge. In r²SCAN a larger supercell changed 13 of 77 migration volumes by over 10% and 0.5 Å³, with a median of 19% among those. Ten of them were among the 32 in oxides, and two among the five in Ge.", "definitions": "Strain and stress are positive in tension. The conventional cell's a lies along x and its b in the plane of x and y, and tensors are listed as xx, yy, zz, yz, xz and xy. The elastic dipole is minus the formation energy's slope in the strain, with the atoms' chemical potentials fixed. The relaxation volume is that energy's slope in the pressure, where 1 Å³ is 6.24 meV/GPa. It's the crystal's change of volume at a fixed number of sites. An atom's listed neighbours are only its nearest, and may leave out bonds that are over about a tenth longer. A charged defect's values depend on where its electrons go, and have the Fermi level tied to the valence band's top unless they name the conduction band. Where a strain splits either edge, dipoles and slopes take its mean. The barrier is the saddle's energy over the lowest form's, which needn't lie beside it, and leaves out the defect's formation. The migration dipole is the saddle's less the mean over the lowest form's orientations, and a positive migration volume means that pressure raises the barrier. Under biaxial strain the crystal is a film on the named plane with a free face, and under uniaxial stress a bar along the named direction with free sides, both by linear elasticity. Slopes are for the printed orientation under each equivalent plane or direction. The series takes at each sign the one that lowers the energy most, as if the defect could turn, and does so for the form and the saddle separately, so it gives the easiest copy of this hop, which needn't be enough for long-range travel. The barrier's slopes hold only while a strain splits the lowest form's orientations by less than kT.", "notes": ["This charge needn't be the stable one at a given Fermi level."], "host_crystal": {"space_group": "Fd-3m", "a_b_c_Å": {"r²SCAN": [3.56, 3.56, 3.56], "HSE06": [3.545, 3.545, 3.545], "PBEsol": [3.554, 3.554, 3.554]}, "volume_per_atom_Å3": {"r²SCAN": 5.64, "HSE06": 5.57, "PBEsol": 5.61}, "bulk_modulus_GPa": {"r²SCAN": 451, "HSE06": 471, "PBEsol": 451}, "elastic_constants_in_r²SCAN_GPa": {"C11": 1113, "C12": 120, "C44": 588}, "band_gap_eV": {"r²SCAN": 4.36, "HSE06": 5.33, "PBEsol": 4.03}, "gap_under_pressure_meV_per_GPa": {"r²SCAN": 5.1, "HSE06": 5.3, "PBEsol": 5.0}}, "lowest_form": {"charge": 3, "net_spin_μB": 0, "structure_in_r²SCAN": {"point_group_within_0.04_Å": "-43m", "in_words": "One Al lies between the sites, with 4 C at 1.72 Å and 6 C at 1.92 Å.", "nearest_atoms_Å": ["Al 0.00 0.00 0.00", "C -0.99 -1.00 1.00", "C 1.00 1.00 0.99", "C 1.00 -0.99 -1.00", "C -0.99 1.00 -1.00", "C 0.00 0.00 1.92", "C 0.00 0.00 -1.92", "C 0.00 -1.92 0.00", "C 1.92 0.00 0.00", "C -1.92 0.00 0.00", "C 0.00 1.92 0.00"]}, "Bader_charges_and_volumes_in_r²SCAN": "Al +2.53 e and 2.4 Å³", "elastic_dipole_eV": {"r²SCAN": [41.4, 41.4, 41.4, 0.0, 0.0, 0.0], "HSE06": [41.5, 41.5, 41.5, 0.0, 0.0, 0.0], "PBEsol": [40.9, 40.9, 40.9, 0.0, 0.0, 0.0]}, "relaxation_volume_Å3": {"r²SCAN": 14.7, "HSE06": 14.1, "PBEsol": 14.5}, "relaxation_volume_with_the_Fermi_level_at_the_conduction_band_Å3": {"r²SCAN": 17.2, "HSE06": 16.7, "PBEsol": 17.0}}, "saddle": {"charge": 3, "net_spin_μB": 0, "structure_in_r²SCAN": {"point_group_within_0.04_Å": "-3m", "in_words": "One Al lies between the sites, with 6 C at 1.74 Å.", "nearest_atoms_Å": ["Al 0.00 0.00 0.00", "C -1.58 -0.51 -0.51", "C 0.51 1.58 -0.51", "C -0.51 0.51 -1.58", "C 0.51 -0.51 1.58", "C -0.51 -1.58 0.51", "C 1.58 0.51 0.51"]}, "Bader_charges_and_volumes_in_r²SCAN": "Al +2.52 e and 2.5 Å³", "elastic_dipole_eV": {"r²SCAN": [45.8, 45.8, 45.8, -11.8, 11.8, 11.8], "HSE06": [45.8, 45.8, 45.8, -11.9, 11.9, 11.9], "PBEsol": [45.2, 45.2, 45.2, -11.6, 11.6, 11.6]}, "relaxation_volume_Å3": {"r²SCAN": 16.3, "HSE06": 15.6, "PBEsol": 16.1}, "relaxation_volume_with_the_Fermi_level_at_the_conduction_band_Å3": {"r²SCAN": 18.8, "HSE06": 18.1, "PBEsol": 18.5}}, "hop": {"largest_moves_between_its_ends": "Al by (0.9, -0.9, -0.9) Å", "barrier_eV": {"r²SCAN": 1.88, "HSE06": 2.06, "PBEsol": 1.8}, "migration_dipole_eV": {"r²SCAN": [4.4, 4.4, 4.4, -11.8, 11.8, 11.8], "HSE06": [4.3, 4.3, 4.3, -11.9, 11.9, 11.9], "PBEsol": [4.3, 4.3, 4.3, -11.6, 11.6, 11.6]}, "migration_volume_Å3": {"r²SCAN": 1.6, "HSE06": 1.5, "PBEsol": 1.5}, "slopes_of_the_barrier": {"meV_per_%_of_biaxial_strain": {"(0 0 1), (0 1 0), (1 0 0)": {"r²SCAN": -79, "HSE06": -76, "PBEsol": -74}}, "meV_per_%_of_strain_under_uniaxial_stress": {"[1 1 0], [1 0 1], [0 1 -1]": {"r²SCAN": -159, "HSE06": -158, "PBEsol": -154}, "[1 -1 0], [1 0 -1], [0 1 1]": {"r²SCAN": 81, "HSE06": 83, "PBEsol": 81}}}, "classical_rates_with_an_assumed_prefactor_of_1e13_per_s": {"at_400_°C": {"log10_of_hops_per_s": {"r²SCAN": -1.1, "HSE06": -2.5, "PBEsol": -0.5}, "factor_at_1_GPa_of_pressure": {"r²SCAN": 0.84, "HSE06": 0.85, "PBEsol": 0.85}, "range_of_the_methods_in_decades": 1.9}, "at_1000_°C": {"log10_of_hops_per_s": {"r²SCAN": 5.5, "HSE06": 4.8, "PBEsol": 5.9}, "factor_at_1_GPa_of_pressure": {"r²SCAN": 0.91, "HSE06": 0.92, "PBEsol": 0.92}, "range_of_the_methods_in_decades": 1.0}}}, "agreement_of_the_methods": "Each of the defect's volumes and slopes has 3 methods. Of the 8 that aren't close to zero, they agree on every sign, and their range is a median 4% of the largest size.", "series_in_r²SCAN": {"hydrostatic_pressure": {"volume_change_%": [-1.5, 0.0, 1.5], "pressure_GPa": [6.97, 0.0, -6.56], "lowest_form": {"mean_distance_from_Al_to_its_10_nearest_C_Å": [1.831, 1.841, 1.851]}, "saddle": {"mean_distance_from_Al_to_its_6_nearest_C_Å": [1.732, 1.741, 1.75]}, "barrier_eV": [1.951, 1.884, 1.818]}, "biaxial_strain_on_(0 0 1)_unless_another_is_named": {"strain_%": [-2.0, -1.0, 0.0, 1.0, 2.0], "stress_GPa": [-26.07, -12.54, 0.0, 11.62, 22.38], "volume_change_per_unit_strain": 1.78, "lowest_form": {"mean_distance_from_Al_to_its_10_nearest_C_Å": [1.818, 1.83, 1.841, 1.853, 1.865]}, "saddle": {"mean_distance_from_Al_to_its_6_nearest_C_Å": [1.719, 1.73, 1.741, 1.752, 1.763]}, "barrier_eV": [2.038, 1.962, 1.884, 1.804, 1.722]}, "uniaxial_stress_along_[1 1 0]_unless_another_is_named": {"strain_%": [-1.0, 0.0, 1.0], "stress_GPa": [-12.3, 0.0, 11.54], "volume_change_per_unit_strain": 0.88, "lowest_form": {"mean_distance_from_Al_to_its_10_nearest_C_Å": [1.836, 1.841, 1.847]}, "saddle": {"direction": ["[1 -1 0]", null, "[1 1 0]"], "mean_distance_from_Al_to_its_6_nearest_C_Å": [1.738, 1.741, 1.749]}, "barrier_eV": [1.797, 1.884, 1.724]}}, "run_times": ["r²SCAN relaxation and search for lower states of the perfect supercell, in the DFT code (256 atoms): 114 s on 8 vCPUs (AMD EPYC).", "r²SCAN relaxation and search for lower states, in the DFT code (257 atoms): 202 s on 8 vCPUs (Intel Xeon).", "r²SCAN relaxations and searches for lower states under strain of the perfect supercell, in the DFT code, 4 runs (256 atoms): 117 to 201 s each on 8 vCPUs (AMD EPYC).", "r²SCAN relaxations and searches for lower states under strain, in the DFT code (257 atoms): 1,176 s on 8 vCPUs (Intel Xeon).", "r²SCAN saddle search and search for lower states, in the DFT code (257 atoms): 698 s on 8 vCPUs (Intel Xeon).", "r²SCAN saddle searches and searches for lower states under strain, in the DFT code (257 atoms): 821 s on 8 vCPUs (Intel Xeon).", "HSE06 relaxation and search for lower states of the perfect supercell, in the DFT code (256 atoms): 571 s on 8 vCPUs (AMD EPYC).", "HSE06 relaxation and search for lower states, in the DFT code (257 atoms): 20 s on one H200.", "HSE06 saddle search and search for lower states, in the DFT code (257 atoms): 25 s on one H200.", "PBEsol relaxation and search for lower states of the perfect supercell, in the DFT code (256 atoms): 39 s on 8 vCPUs (AMD EPYC).", "PBEsol relaxation and search for lower states, in the DFT code (257 atoms): 78 s on 8 vCPUs (Intel Xeon).", "PBEsol saddle search and search for lower states, in the DFT code (257 atoms): 61 s on 8 vCPUs (AMD EPYC)."]}